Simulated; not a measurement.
{"formula": "ZnTi(BO3)2", "space_group": "P2_1/c", "property": "point defect", "of": {"defect": "Al on Ti's site"}, "method": {"name": "HSE06 supercell at one k-point, with the atoms held where r²SCAN left them after a search in PBEsol, and corrected for its size", "program": "VASP 6.6.1, with our DFT code for the band gap and the permittivities, and pydefect 0.10.1 for the correction", "known_error": "Only two deep acceptors' levels were checked, which were 0.06 and 0.13 eV deeper than measured; it binds localised holes less deeply than our study in r²SCAN, by up to 2 eV in the widest gaps."}, "notes": ["Charges from +1 to −1 were calculated, in a supercell of 120 atoms whose images lie 10.5 Å apart. There, at one mean-value k-point, away from Γ, VASP relaxed nine defect structures with PBEsol, and then, with r²SCAN, the best at each charge that the defect held. A relaxation stops, often at its first step in the second functional, once it is predicted to gain under 4 meV more in the first or 8 meV in the second, and that gain is counted. One that runs out of steps may have up to 50 meV left. The size correction (after Kumagai and Oba) uses a static permittivity of 17 to 26 by axis.", "Only the nearest neighbours are listed, so longer bonds may be left out.", "In such a compound of Ti, HSE06's gap may be too wide as well as too narrow, and the levels' depths err with it.", "The remaining notes are on the crystal's structure and ground state.", "In a wide-gap oxide of Ti, V, Nb, Ta, Mo or W, the gap in r²SCAN is typically 0 to 15% below the measured edge of absorption, by our tests."], "caution": "Some of these results are doubtful; see the notes after them.", "structure": {"cell": {"a": 4.433, "b": 5.65, "c": 8.614, "beta": 119.54}, "sites": [["Zn", "2a", 0, 0, 0], ["Ti", "2d", 0.5, 0, 0.5], ["B", "4e", 0.2483, 0.1294, 0.7472], ["O", "4e", 0.0642, 0.6735, 0.904], ["O", "4e", 0.2742, 0.1959, 0.9081], ["O", "4e", 0.4766, 0.5385, 0.7628]], "relaxed_in": "r²SCAN", "starting_structure": "a calculated one from the Open Quantum Materials Database"}, "values": {"host_band_gap_eV": 4.38, "stable_charges": [0, -1], "further_charges_may_be_stable": true, "transition_levels": [{"charges": "0/-1", "above_valence_band_eV": 0.8, "below_conduction_band_eV": 3.59}]}, "ground_state": {"method": "r²SCAN", "program": "our DFT code", "energy_above_hull_meV_per_atom": 72, "magnetic_order": "none"}, "notes_on_the_results": {"notes": ["VASP then ran HSE06 on three of the defect's structures and on the perfect cell, with the atoms held. Those are the states that were stable in r²SCAN or might become so, and the hybrid hasn't tested any other charge. The valence-band top is the perfect cell's highest level, moved by r²SCAN's step from its k-point to the true top, and the gap of 4.4 eV is HSE06's by our DFT code.", "As the Fermi level rises through the gap, the defect's charge goes from 0 to −1. (0/−1) lies 0.80 eV above the valence-band top and 3.59 eV below the conduction-band bottom. No positive state was found to be stable in the gap (but no starting structure put a second hole into the first one's distortion).", "Counting from the valence-band top, the study from r²SCAN's energies, in the same gap, has (0/−1) at 1.29 eV. That study's energy at a charge of 0 isn't plain r²SCAN's, whose self-interaction tends to spread a carrier. The trapped hole's energy is taken from its orbital, as calculated in the same structure without that carrier.", "At a charge of −1, it has 6 O at 1.90 to 1.96 Å, where Ti had 6 O at 1.95 to 2.01 Å. At a charge of 0, with one unpaired electron and 65% of the atoms' spin on one O, it has 6 O at 1.84 to 2.05 Å, where Ti had 6 O at 1.95 to 2.01 Å.", "With self-interaction taken out, the study in r²SCAN traps a hole 1.29 eV from the valence-band top, at a charge of 0. Methods can differ by half an eV or more on such a carrier, even on one structure.", "At a charge of +1, r²SCAN's own state would be stable. It is left out, since this method can't put a further hole's energy on the same footing as the trapped first one's, so the defect may well turn positive."]}, "run_times": {"this_property": ["Our DFT code, r²SCAN single point (20 atoms, 48 k-points): 5 s on 4 vCPUs (AMD EPYC).", "Our DFT code, HSE06 single point with band energies (20 atoms, 36 k-points, bands at 5 k-points): 2.6 min on 16 vCPUs (Intel Xeon).", "Our DFT code, r²SCAN single point with band energies (20 atoms, 96 k-points, bands at 4 k-points): 15 s on 4 vCPUs (Intel Xeon).", "Our DFT code, r²SCAN DFPT Γ-point phonons, permittivity and Born charges with their ground state (20 atoms, 48 k-points, further k-points of its own for the field's response): 46 s on 16 vCPUs (Intel Xeon).", "pydefect, finite-size charge corrections, 16 runs: 2 to 3 s each on 4 vCPUs (AMD EPYC), summing to 36 s.", "Its runs, timed or not, include those on the perfect crystal, and the semilocal search for the defect's structures."]}}